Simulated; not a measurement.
{"formula": "PtPb", "space_group": "P6_3/mmc", "property": "relaxed structure and ground state", "method": {"name": "OFR2", "program": "VASP 6.6.1", "in_general": "The crystal is relaxed with density functional theory in VASP, a plane-wave PAW code, using OFR2, a meta-GGA functional that takes the density's Laplacian in place of the orbitals' kinetic energy, with spin. DFT starts from a learned potential's guess (PET-MAD or PET-OMat) where that lies near the starting structure, and from the starting structure too where the guess goes far. A few collinear magnetic orders are tried wherever a moment survives, and the relaxation keeps the starting symmetry unless such an order lowers it. All this is at 0 K, for perfectly ordered crystals, without zero-point energy, spin–orbit coupling, a Hubbard U or long-range dispersion forces. VASP gives the energies, forces and stresses, and our own optimiser moves the atoms and the cell, with the stress corrected for the finite cutoff. In our tests 14 of 17 magnets with up to four atoms gave a result, for 4 to 38 core-hours each, and most larger ones hadn't after three hours on 16 CPUs. Its stress missed its energy's slope by enough to move the volumes of elemental H, Mn and Fe by 4 to 5%, and its forces on Zr were noisy by up to 0.08 eV/Å. Two elements that it doesn't take here converged in it to energies that seem too low by over 0.1 eV per atom, and a compound could do the same.", "caveats": ["In our tests this functional took one or more elements, which it isn't run on, to energies that seem too low by over 0.1 eV per atom. A compound could do the same."]}, "structure": {"cell": {"a": 4.303, "c": 5.485}, "sites": [["Pt", "2a", 0, 0, 0], ["Pb", "2c", "1/3", "2/3", 0.25]], "relaxed_in": "OFR2", "starting_structure": "a calculated one from the Materials Project", "before_relaxation": {"space_group": "P6_3/mmc", "cell": {"a": 4.327, "c": 5.525}, "sites": [["Pt", "2a", 0, 0, 0], ["Pb", "2c", "1/3", "2/3", 0.25]]}}, "values": {"volume_Å3_per_atom": 21.99, "density_g_per_cm3": 15.19, "formation_energy_eV_per_atom": -0.286, "band_gap_eV": 0.0, "magnetic_order": "none"}, "notes_on_the_results": {"notes": ["Relaxed PtPb: space group P6_3/mmc, 4 atoms in the primitive cell, 21.99 Å³ per atom, 15.19 g/cm³", "Neighbours: Pt has 2 Pt at 2.74 Å and 6 Pb at 2.84 Å. Pb has 6 Pt at 2.84 Å. The shortest Pb–Pb distance is 3.70 Å.", "Formation energy: −0.286 eV per atom, from fcc Pt (space group Fm-3m) and fcc Pb (space group Fm-3m).", "Magnetism: no moments. No lower state came from starting with parallel or opposed spins.", "Band gap (OFR2): none, so it is a metal. The density of states at the Fermi level, averaged over about 0.1 eV, is 0.50 per eV per atom."]}, "run_times": {"this_calculation": ["VASP, OFR2 single point, 5 runs (light settings): from 62 s (4 atoms, 384 k-points) to 4.1 min (8 atoms, 192 k-points, spin-polarised) on 4 vCPUs (AMD EPYC), summing to 9.8 min.", "VASP, OFR2 single point, 3 runs (8 atoms, 192 k-points, spin-polarised, light settings): 2.5 to 4.3 min each on 16 vCPUs (AMD EPYC), summing to 9.4 min.", "The learned potential PET-OMat, finite-difference Hessian to precondition DFT's relaxation, 2 runs (4 atoms): 8 to 12 s each on 4 vCPUs.", "VASP, OFR2 relaxation (4 atoms, 294 k-points, 3 steps): 2.9 min on 4 vCPUs (AMD EPYC).", "VASP, OFR2 relaxation (4 atoms, 1,470 k-points, 3 steps): 3.4 min on 16 vCPUs (AMD EPYC).", "VASP, OFR2 single point with band energies (4 atoms, 567 k-points, bands at 114 k-points): 52 s on 16 vCPUs (Intel Xeon).", "Together these used 4.5 vCPU-hours."]}}